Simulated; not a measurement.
{"formula": "HoPt3", "space_group": "Pm-3m", "property": "relaxed structure and ground state", "method": {"name": "r²SCAN+rVV10", "program": "our DFT code", "spin_orbit_shift_from": {"band gap": "r²SCAN+SOC in VASP"}, "in_general": "The crystal is relaxed with density functional theory in our DFT code, a plane-wave PAW code, using r²SCAN+rVV10, with spin. That is r²SCAN, a meta-GGA functional, with the nonlocal rVV10 term for dispersion forces. DFT starts from a learned potential's guess (PET-MAD or PET-OMat) where that lies near the starting structure, and from the starting structure too where the guess goes far. A few collinear magnetic orders are tried wherever a moment survives, and the relaxation keeps the starting symmetry unless such an order lowers it. All this is at 0 K, for perfectly ordered crystals, without zero-point energy, spin–orbit coupling or a Hubbard U.", "caveats": ["Holding 4f in the core leaves false steps in formation energy. Beyond La's own error against measurement, our sesquioxides in plain r²SCAN are bound too weakly by 0.4 eV for each Pr, 0.25 for Nd and 0.1 for Sm, and too strongly by up to 0.1 for Tb to Er and 0.2 for Tm.", "The steps are smaller in alloys. The energy above competing phases mostly cancels these steps. A frozen 4f shell overstates the lanthanides' contraction. In our r²SCAN tests against measured cells, insulators' volumes were typically 2% too large with Pr or Nd and 1 to 2% too small with Dy to Tm, against 0.5% too large with Y, La or Lu.", "Our PAW files hold the 4f electrons of Ho in the core, as those of a trivalent ion, so its 4f moments and levels are left out unless a method treats that shell by name."]}, "notes": ["Ho is calculated as trivalent, with its 4f electrons held in the core, so their moment and levels are left out. Its PAW file is pslibrary's, regenerated by Quantum ESPRESSO 7.5's atomic code with an added f projector that was set by agreement with VASP.", "Holding 4f in the core leaves false steps in formation energy. Beyond La's own error against measurement, our sesquioxides in plain r²SCAN are bound too weakly by 0.4 eV for each Pr, 0.25 for Nd and 0.1 for Sm, and too strongly by up to 0.1 for Tb to Er and 0.2 for Tm. Gd's and Lu's, with 4f in the valence, are 0.15 and 0.2 too weak on that scale. The steps are smaller in alloys. The energy above competing phases mostly cancels these steps. A frozen 4f shell overstates the lanthanides' contraction. In our r²SCAN tests against measured cells, insulators' volumes were typically 2% too large with Pr or Nd and 1 to 2% too small with Dy to Tm, against 0.5% too large with Y, La or Lu."], "values": {"volume_Å3_per_atom": 16.7, "density_g_per_cm3": 18.65, "band_gap_eV": 0.0, "band_gap_with_spin_orbit_eV": 0.0, "magnetic_order_without_4f_moments": "none"}, "structure": {"cell": {"a": 4.058}, "sites": [["Ho", "1a", 0, 0, 0], ["Pt", "3c", 0, 0.5, 0.5]], "relaxed_in": "r²SCAN+rVV10", "starting_structure": "a measured one from the Crystallography Open Database", "before_relaxation": {"space_group": "Pm-3m", "cell": {"a": 4.058}, "sites": [["Ho", "1a", 0, 0, 0], ["Pt", "3c", 0, 0.5, 0.5]]}}, "measured": ["Measured at an unlisted temperature: a = 4.058 Å (Moriarty et al., Acta Crystallographica 19, 285, 1965; COD 2310228). The relaxed volume is the same."], "notes_on_the_results": {"notes": ["Relaxed HoPt₃: space group Pm-3m, 4 atoms in the primitive cell, 16.70 Å³ per atom, 18.65 g/cm³", "Neighbours: Ho has 12 Pt at 2.87 Å [cuboctahedron]. Pt has 4 Ho at 2.87 Å and 8 Pt at 2.87 Å [cuboctahedron].", "Formation energy: −1.142 eV per atom, from hcp Ho (space group P6_3/mmc; taken without spin, though weak 5d moments would lower it by about 20 meV per atom) and fcc Pt (space group Fm-3m).", "Magnetism: no moments. No lower state came from starting with parallel spins. Ho's 4f moment is left out, since its 4f electrons are held in the core.", "Band gap (r²SCAN+rVV10): none, so it is a metal. The density of states at the Fermi level, averaged over about 0.1 eV, is 0.71 per eV per atom.", "In VASP's r²SCAN it is a metal with spin–orbit coupling and without it. The coupling raises the density of states at the Fermi level by 0.02 per eV per atom, which would take the value in our DFT code's r²SCAN+rVV10 to 0.73.", "In VASP's r²SCAN the coupling raises the formation energy by 0.037 eV per atom, which would take the value in our DFT code's r²SCAN+rVV10 to −1.105."]}, "run_times": {"this_calculation": ["Our DFT code, r²SCAN+rVV10 single point, 4 runs (4 atoms): from 5 s (500 k-points, light settings) to 7 s (500 k-points, spin-polarised, light settings) on 4 vCPUs (Intel Xeon), summing to 25 s.", "Our DFT code, r²SCAN+rVV10 relaxation (4 atoms, 9×9×9 k-mesh, 5 steps): 24 s on 4 vCPUs (Intel Xeon).", "Our DFT code, r²SCAN+rVV10 relaxation (4 atoms, 3,456 k-points, 5 steps): 10 s on 16 vCPUs (Intel Xeon).", "Our DFT code, r²SCAN+rVV10 single point with band energies (4 atoms, 686 k-points, bands at 140 k-points): 9 s on 4 vCPUs (Intel Xeon)."]}}